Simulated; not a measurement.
{"formula": "InGaO3", "space_group": "P6_3/mmc", "property": "point defect", "of": {"defect": "interstitial Ga"}, "method": {"name": "HSE06 supercell at one k-point, with the atoms relaxed from where r²SCAN left them after a search in PBEsol, and corrected for its size, with r²SCAN's changes of energy in a larger supercell of 190 atoms", "program": "VASP 6.6.1, with our DFT code for the band gap and the permittivities, and pydefect 0.10.1 for the correction", "known_error": "This sort of defect wasn't checked systematically, but donors' levels deeper than 0.1 eV were 0.3 eV from measured ones on average, and anion vacancies' 0.5 eV; those tests had no larger supercell and no relaxation in the hybrid."}, "notes": ["Charges from +3 to +1 were calculated, in a supercell of 90 atoms whose images lie 10.0 Å apart. There, at one mean-value k-point, away from Γ, VASP relaxed ten defect structures with PBEsol, and then, with r²SCAN, the best at each charge that the defect held. A relaxation stops, often at its first step in the second functional, once it is predicted to gain under 4 meV more in the first or 8 meV in the second, and that gain is counted. One that runs out of steps may have up to 50 meV left. The size correction (after Kumagai and Oba) uses a static permittivity of 9.6 to 16.1 by axis.", "Each charge's spin was chosen at a k-point that splits degenerate levels, and in PBEsol unless another came close there, so a higher one may be the true one. Only its likeliest places were calculated, so a lower one may have been missed. Only the nearest neighbours are listed, so longer bonds may be left out.", "The remaining notes are on the crystal's structure and ground state.", "The gap of an oxide of Zn, Cd, In or tetravalent Sn in r²SCAN is often half the real one."], "caution": "Some of these results are doubtful; see the notes after them.", "values": {"host_band_gap_eV": 3.28, "stable_charges": null, "transition_levels": [{"charges": "+3/+1", "above_valence_band_eV": 2.92, "below_conduction_band_eV": 0.36}, {"charges": "+1/0", "above_valence_band_eV": null, "below_conduction_band_eV": null}]}, "structure": {"cell": {"a": 3.321, "c": 12.045}, "sites": [["In", "2a", 0, 0, 0], ["Ga", "2c", "1/3", "2/3", 0.25], ["O", "2b", 0, 0, 0.25], ["O", "4f", "1/3", "2/3", 0.0875]], "relaxed_in": "r²SCAN", "starting_structure": "a measured one from the Crystallography Open Database"}, "ground_state": {"method": "r²SCAN", "program": "our DFT code", "energy_above_hull_meV_per_atom": 0, "magnetic_order": "none"}, "notes_on_the_results": {"notes": ["VASP then relaxed the perfect cell and three of the defect's structures in HSE06, on the same lattice. The perfect cell's atoms hardly moved. The valence-band top is the perfect cell's highest level, moved by r²SCAN's step from its k-point to the true top, and the gap of 3.3 eV is HSE06's by our DFT code.", "The study in r²SCAN has these doubts. No charge more negative than +1 was calculated. The defect may rearrange again to take more carriers, so which of those are stable isn't known. The hybrid started only from its structures, so a level beside a charge of 0 isn't settled here either.", "With r²SCAN, VASP also relaxed the states that are stable or nearly so in a larger supercell, of 190 atoms whose images lie 13.8 Å apart, and corrected them likewise. That changed their energies by −0.26 eV at +3, −0.12 eV at +2 and −0.09 eV at +1. HSE06 wasn't run in that cell, and its energies at those charges are given the same changes.", "As the Fermi level rises through the gap, the defect's charge seems to go from +3 to +1, then 0. (+3/+1) lies 2.92 eV above the valence-band top and 0.36 eV below the conduction-band bottom. It takes more than one electron at once, but there the charge +2 lies 0.05 eV higher, so near that a negative U isn't shown. (+1/0) is shallow: no supercell had that charge, and a hydrogen-like model with a calculated band mass of 0.23 free-electron masses binds it by roughly 0.024 eV. No negative state was found to be stable in the gap.", "Counting from the valence-band top, the study from r²SCAN's energies, in the same gap, has (+3/+1) at 2.83 eV; (+1/0) shallow, about 0.024 eV from the conduction-band bottom by a hydrogen-like model. Not all of that study's levels are settled.", "At a charge of +3, it has 5 O at 1.83 to 2.10 Å. At a charge of +1, it has 4 O at 1.85 to 1.99 Å, and one In atom has moved 1.1 Å away from it.", "The defect's own relaxation in HSE06 gained 0.06 eV at +3, 0.02 eV at +2 and 0.05 eV at +1.", "The following capture's numbers are only for information, and aren't settled, since one of its two states isn't counted as stable. At a charge of +1 the defect can capture a hole from the valence-band top, which frees 2.87 eV. The atoms then move, by 1.7 amu^½ Å in mass-weighted distance, and give 0.87 eV to phonons, so the emission peaks at 2.01 eV. Of that relaxation, 0.30 eV is the correction for the cell's size, mostly for the ions' polarisation beyond it. The motion and its forces are only those within the cell. By the forces that set off that motion, the phonons' mean energy is 61 meV, and so the Huang–Rhys factor is 14. That makes the band 0.54 eV wide at half its height in the cold, and 0.60 eV at 300 K. The two states' parabolas cross 1.2 eV up, which is the classical barrier to capture without light. Any error in HSE06's gap passes into these energies. This capture is at the level (+2/+1), 2.87 eV above the valence-band top and 0.40 eV below the conduction-band bottom. That isn't among the levels above, since the state at a charge of +2 misses being stable by 0.05 eV where it comes nearest. In that state, with one unpaired electron and 39% of the atoms' spin on one In and one Ga, it has 4 O at 1.83 to 1.89 Å, and one In atom has moved 1.1 Å away from it.", "No run was made at a charge of 0, so a deeper state there isn't ruled out. No run was made at a negative charge, since the search stops where PBEsol shows no level of the defect's own for more electrons, so such a state isn't ruled out.", "HSE06 often makes so wide a gap too narrow, by a few tenths of an eV or, in the widest, by over 2 eV, so levels may lie further from one edge or both than is given, and one just inside the true gap may be missed."]}, "run_times": {"this_property": ["Our DFT code, r²SCAN single point (10 atoms, 98 k-points): 6 s on 4 vCPUs (Intel Xeon Platinum 8259CL).", "Our DFT code, HSE06 single point with band energies (10 atoms, 98 k-points, bands at 5 k-points): 22 s on 16 vCPUs (AMD EPYC).", "Our DFT code, r²SCAN single point with band energies (10 atoms, 243 k-points, bands at 4 k-points): 4 s on 4 vCPUs (AMD EPYC 9R05).", "Our DFT code, r²SCAN DFPT Γ-point phonons, permittivity and Born charges with their ground state (10 atoms, 192 k-points, further k-points of its own for the field's response): 4 s on one H100 GPU.", "pydefect, finite-size charge corrections, 21 runs: 2 to 17 s each on 4 vCPUs (AMD EPYC), summing to 95 s.", "Its runs, timed or not, include those on the perfect crystal, and the semilocal search for the defect's structures."]}}